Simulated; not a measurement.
{"formula": "Mg3Al2Si3O12", "space_group": "Ia-3d", "property": "the band gap in LAK, TASK, mTASK or HLE17, semilocal stand-ins for a hybrid", "method": {"name": "a meta-GGA made for gaps, starting from the crystal as relaxed in r²SCAN", "program": "VASP 6.6.1", "settings": {"functional": "TASK"}, "run_in": "TASK", "in_general": "Each meta-GGA is self-consistent on the ground state's structure and magnetic order, without spin–orbit coupling. In our tests against measured gaps, mean errors for s–p semiconductors and wide-gap insulators were: TASK +0.1 and −0.5 eV, mTASK +0.4 and +0.5, LAK −0.2 and −2.4, HLE17 −0.3 and −1.7, and r²SCAN −0.6 and −2.5. All were low for oxides with empty d shells, and TASK averaged −0.7 in oxides and fluorides. VASP gives the levels, and our own scripts find the band edges. Any check in GPAW calls Libxc through a wrapper of our own for LAK and HLE17, and makes some of its PAW files afresh."}, "structure": {"cell": {"a": 11.449}, "sites": [["Mg", "24c", 0.125, 0, 0.25], ["Al", "16a", 0, 0, 0], ["Si", "24d", 0.375, 0, 0.25], ["O", "96h", 0.033, 0.5506, 0.3467]], "relaxed_in": "r²SCAN", "starting_structure": "a measured one from the Crystallography Open Database"}, "values": {"band_gap_in_TASK_in_eV": 7.66, "excess_of_the_least_direct_gap_over_the_band_gap_in_TASK_in_eV": 0.06}, "notes_on_the_results": {"notes": ["Band gap in TASK, by VASP, on the structure that r²SCAN gave: 7.66 eV, indirect, from H to Γ. The least direct gap is 7.72 eV, at Γ.", "Band gap in r²SCAN itself, by our DFT code in the ground state: 6.04 eV, indirect, from H to Γ."]}, "run_times": {"this_calculation": ["VASP, TASK ground state and band-edge search (80 atoms, 3×3×3 k-mesh): 49 min on 16 vCPUs (Intel Xeon)."]}}